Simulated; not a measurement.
{"formula": "CuMn2Te4", "space_group": "Fd-3m", "property": "relaxed structure and formation energy", "method": {"name": "r²SCAN+rVV10", "program": "dft"}, "notes": ["A learned potential took the relaxation's first steps, and DFT finished it. No distortion of lower symmetry was looked for, except any that an order of spins or orbitals brings, so the crystal may be unstable against one.", "The values with spin–orbit coupling rest on a further run, with no atom moved and the spins started along c. All the others leave it out.", "The hull is built from a list of measured and predicted phases of these elements, in the same method. Most of those were relaxed by a learned potential and then loosely by DFT, which in a few left the potential's cell as it was.", "In our tests the cohesive energies of 22 transition metals missed by 0.4 eV per atom on average, and a compound carries its elements' errors in proportion.", "The states at the Fermi level are averaged over about 0.1 eV.", "The formation energy is relative to fcc Cu, antiferromagnetic δ-Mn (lower in r²SCAN+rVV10 than its usual form) and trigonal Te.", "Our list of phases has no other structure of this formula, so none was compared.", "r²SCAN+rVV10 can give a metal moments that are too large, or that the real one lacks, and can choose the wrong order."], "values": {"formation_energy_eV_per_atom": -0.376, "energy_above_hull_meV_per_atom": 0, "cohesive_energy_eV_per_atom": 3.39, "band_gap_eV": 0.0, "states_at_fermi_level_per_eV_per_atom": 0.39, "unenhanced_sommerfeld_coefficient_mJ_per_K2_per_mol_of_atoms": 0.93, "density_g_per_cm3": 6.4, "volume_Å3_per_atom": 25.33, "magnetic_order": "ferromagnetic", "kind_of_order_is_decided_in_this_method": true, "net_moment_μB_per_formula_unit": 7.12, "formation_energy_with_spin_orbit_eV_per_atom": -0.373, "band_gap_with_spin_orbit_eV": 0.0, "states_at_fermi_level_with_spin_orbit_per_eV_per_atom": 0.39, "dimensions_of_bonding": 3, "is_polar": false, "nearest_neighbours_Å": {"Cu–Te": 2.53, "Mn–Te": 2.75}, "neighbours": {"Cu": "4 Te at 2.53 Å [CuTe₄ tetrahedron]", "Mn": "6 Te at 2.75 Å [MnTe₆ octahedron]", "Te": "1 Cu at 2.53 Å and 3 Mn at 2.75 Å"}, "shortest_distances_of_other_pairs_Å": {"Mn–Mn": 3.97}, "lowest_mixture_of_other_formulas": [{"formula": "MnTe2", "space_group": "P-3m1", "share_of_atoms": 0.514, "formation_energy_eV_per_atom": -0.41, "structure_is_by_analogy": true}, {"formula": "Cu5Te4", "space_group": "Pmm2", "share_of_atoms": 0.257, "formation_energy_eV_per_atom": -0.076, "structure_is_from": "our own calculations"}, {"formula": "MnTe", "space_group": "P4/nmm", "share_of_atoms": 0.229, "formation_energy_eV_per_atom": -0.568, "structure_is_from": "our own calculations"}], "energy_above_that_mixture_meV_per_atom": -16}, "structure": {"origin_choice": 2, "cell": {"a": 11.236}, "sites": [["Cu", "8a", 0.125, 0.125, 0.125], ["Mn", "16d", 0.5, 0.5, 0.5], ["Te", "32e", 0.2552, 0.2552, 0.2552]], "relaxed_in": "r²SCAN+rVV10", "before_relaxation": {"source": "a calculated one, made by putting other elements into a structure from the Materials Project or the Crystallography Open Database and relaxing it with the learned potential PET-OMat", "space_group": "Fd-3m", "origin_choice": 2, "cell": {"a": 11.26}, "sites": [["Cu", "8a", 0.125, 0.125, 0.125], ["Mn", "16d", 0.5, 0.5, 0.5], ["Te", "32e", 0.2568, 0.2568, 0.2568]]}}, "notes_on_the_results": {"notes": ["Through its 4 Te, Cu shares corners with 12 Mn. Through its 6 Te, Mn shares edges with 6 Mn, and corners with 6 Cu.", "The MnTe₂ in the mixture lies 5 meV per atom below a measured form, which is in space group Pa-3 (COD 1011352).", "The MnTe in the mixture lies 12 meV per atom below its usual form, which is in space group P6_3/mmc (COD 1537607).", "The relaxed crystal is itself among the listed phases, one built by analogy with a form of CuCr₂Te₄."], "on_the_method": {"known_error": "On compounds with a large volume per atom in our tests, it missed measured formation enthalpies by 0.06 eV per atom and volumes by 1.7% on average. Its competing phases and elements may have used any of our builds. Put on one zero, their energies agreed within 0.13 meV per atom in nine of ten, but about one magnetic run in fifty ended in another state."}}, "run_times": {"relaxation_and_ground_state": ["The learned potential PET-OMat, first guess at the structure, which DFT may not use (14 atoms): 11 s on 4 vCPUs (AMD EPYC).", "r²SCAN+rVV10 single point, 3 runs (14 atoms, spin-polarised): from 13 s (3×3×3 k-mesh) to 19 s (128 k-points, light settings) on 4 vCPUs (AMD EPYC), summing to 48 s.", "r²SCAN+rVV10 single point, 6 runs (spin-polarised): from 7 s (14 atoms, 5×5×5 k-mesh, light settings) to 30 s (28 atoms, 64 k-points, light settings) on 16 vCPUs (AMD EPYC), summing to 2.1 min.", "r²SCAN+rVV10 relaxation, 2 runs (14 atoms, 5×5×5 k-mesh, spin-polarised, 5 steps): 13 to 27 s each on 16 vCPUs (AMD EPYC).", "r²SCAN+rVV10 single point with band energies (14 atoms, 7×7×7 k-mesh, bands at 47 k-points, spin-polarised): 27 s on 16 vCPUs (AMD EPYC).", "r²SCAN+rVV10 single point with density of states (14 atoms, 4×4×4 k-mesh, 8×8×8 k-mesh for the density of states, spin-polarised): 13 s on 16 vCPUs (AMD EPYC).", "r²SCAN+rVV10+SOC single point with density of states (14 atoms, 4×4×4 k-mesh, 8×8×8 k-mesh for the density of states): 57 s on 16 vCPUs (AMD EPYC).", "Together these used 75 vCPU-minutes."]}}